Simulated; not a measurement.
{"formula": "ZnSnAs2", "space_group": "I-42d", "property": "surface energy and band edges", "of": {"face": "(1 1 0)", "termination": "As, with ZnSn at 0.10 Å beneath it as cut"}, "method": {"name": "r²SCAN+rVV10 on a slab, with HSE06 for the band edges that are marked so", "program": "dft", "known_error": "In our tests on ten faces, ionisation energies were on average 0.4 eV off in HSE06 and 0.8 in r²SCAN, and up to 1.1 and 1.7 too low (MgO), and seven faces' affinities 0.3 and 0.4 eV off on average, and up to 0.9 and 1.2; the surface energy is untested."}, "notes": ["The cut breaks 4.1 Sn–As (2.61 Å) and 4.1 Zn–As (2.45 Å) bonds per nm², for the two new faces together.", "The slab is bare and stoichiometric. A learned potential (PET-OMat) chose its cut and starting positions, from which r²SCAN+rVV10 relaxed it, with its middle held. A reconstruction may have been missed.", "The remaining notes are on the crystal's structure and ground state.", "The ground state's two gaps alone don't show whether spin–orbit coupling has inverted the bands."], "caution": "Some of these results are doubtful; see the notes after them.", "structure": {"cell": {"a": 5.84, "c": 11.715}, "sites": [["Zn", "4a", 0, 0, 0], ["Sn", "4b", 0, 0, 0.5], ["As", "8d", 0.2262, 0.25, 0.125]], "relaxed_in": "r²SCAN+rVV10", "starting_structure": "a measured one from the Crystallography Open Database", "slab": {"atoms": 40, "thickness_A": 20.6, "surface_cell": {"a": 7.17, "b": 7.17, "gamma": 109.6}}}, "values": {"surface_energy_J_per_m2": 0.8, "ionisation_energy_eV": 5.04, "electron_affinity_eV": 4.67, "ionisation_energy_hse06_eV": 5.2, "electron_affinity_hse06_eV": 4.43, "gap_at_face_eV": 0.37, "tensile_surface_stress_averaged_over_directions_N_per_m": 0.6, "outer_atoms_move_out_from_slab_middle_A": {"As": 0.1}}, "ground_state": {"method": "r²SCAN+rVV10", "program": "dft", "energy_above_hull_meV_per_atom": 0, "magnetic_order": "none"}, "notes_on_the_results": {"notes": ["The values leave out spin–orbit coupling, which takes the crystal's gap from 0.37 to 0.27 eV, and can move both band edges. If it inverts the bands, the real face may have states that cross the gap.", "The remaining notes are on the crystal's structure and ground state.", "In r²SCAN+rVV10, a gap as narrow as this crystal's is often half the real one, or less."]}, "run_times": {"this_property": ["The learned potential PET-OMat, first guess at the structure, which DFT may not use (8 atoms): 7 s on 4 vCPUs (Intel Xeon).", "The learned potential PET-OMat, screening and relaxations of candidate slabs, 4 runs (at most 128 atoms): from 26 s (1 face) to 2.6 min (13 faces) on 16 vCPUs, summing to 4.7 min.", "r²SCAN+rVV10 relaxation in a fixed cell, 12 runs (cell with vacuum): from 1.9 min (24 atoms, 16 k-points, 4 steps) to 63 min (64 atoms, 21 k-points, 5 steps) on 16 vCPUs, summing to 3.0 h.", "r²SCAN+rVV10 single point, 19 runs: from 27 s (24 atoms, 12 k-points, cell with vacuum) to 12 min (48 atoms, 50 k-points, cell with vacuum) on 16 vCPUs, summing to 51 min.", "r²SCAN+rVV10 single point, 4 runs: from 35 s (16 atoms, 105 k-points) to 2.2 min (24 atoms, 9 k-points, cell with vacuum) on 4 vCPUs, summing to 4.4 min.", "r²SCAN+rVV10 single point, 2 runs (64 atoms, 50 k-points, cell with vacuum): 6.9 to 7.7 min each on 32 vCPUs (AMD EPYC).", "r²SCAN+rVV10 single point with band energies, 3 runs (cell with vacuum): from 3.1 min (40 atoms, 16 k-points, bands at 20 k-points) to 11 min (64 atoms, 15 k-points, bands at 18 k-points) on 16 vCPUs (AMD EPYC), summing to 23 min.", "r²SCAN+rVV10 single point with band energies, 2 runs (8 atoms, bands at 1 k-point): 9 s (75 k-points) and 10 s (5×5×5 k-mesh) on 4 vCPUs (AMD EPYC).", "r²SCAN+rVV10 single point with band energies (64 atoms, 50 k-points, bands at 22 k-points, cell with vacuum): 44 min on 32 vCPUs (Intel Xeon).", "HSE06 single point with band energies (8 atoms, 75 k-points, bands at 2 k-points): 48 s on 16 vCPUs (Intel Xeon).", "HSE06 single point, 3 runs (cell with vacuum): from 6.6 min (24 atoms, 12 k-points) to 55 min (48 atoms, 6 k-points) on 16 vCPUs (AMD EPYC), summing to 69 min.", "HSE06 single point, 2 runs (48 atoms, cell with vacuum): 72 min (8 k-points) and 77 min (6 k-points) on 32 vCPUs (Intel Xeon).", "Together these used 199 vCPU-hours.", "These runs were for 5 cuts of its faces together."]}}